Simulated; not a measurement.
{"step": "SiCl3* → SiCl2* + Cl*", "face": "W(110)", "about": "Part of a network of reactions for the thermal atomic layer deposition of W on itself. The slab was cut from the crystal at rev-vdW-DF2's lattice (a = 3.172 Å), and is 6.7 Å thick, with its lowest 50% of atoms held. In rev-vdW-DF2's tests of this slab with Cl, CO and an adatom, a finer k-mesh than the energies' moved an energy of adsorption by up to 0.04 eV (2.1%), a wider cell (where the site was the same) by 0.010 eV (0.5%), and more held layers by 0.02 eV (0.8%), where the percentages are of those energies' mean size.", "method": "Plane-wave PAW DFT in our DFT code. rev-vdW-DF2 made the structures and vibrations, from starts that learned potentials proposed, and r²SCAN+rVV10, optB88-vdW and RPBE are single points on those structures. optB88-vdW is close kin to rev-vdW-DF2, so their agreement shows little, and RPBE has no dispersion, so it binds large fragments too weakly. A star marks what is adsorbed. Each fragment is alone in its cell on a clean face, where a film that grows is crowded and rough. Energies are electronic, with no zero-point energy unless they say so. The slab is W64, with its lowest 32 atoms held, in a cell of 1.14 nm² by 25 Å, with a dipole correction. Its k-mesh is 3×3 for structures and 3×3 for energies, which are extrapolated from a Gaussian smearing of 0.2 eV. Each energy had a search for lower electronic states. rev-vdW-DF2's also tested for a magnet, and the other methods have spin only where it found one. Wavenumbers are with the slab held still, so by the reduced mass the stretch of a bond to one of its atoms is too low, by up to about half where that atom is much the lighter. Reactants and products are each at their lowest found, and apart, from runs that aren't among those timed here. Atoms count as bonded within 1.22 times the sum of their covalent radii plus 0.1 Å, and hollows of different stacking aren't told apart.", "search": "The learned potential PET-MAD began 18 scans and 40 guesses with the bonds half made, and refined the lowest, which it also tried at 24 other places. Another learned potential climbed from 32 copies of the lowest tops. DFT tried 4 of the lowest paths, and a lower one may exist. Moves between sites and conformers are taken to be faster than the step. One calculator jumped between all these structures, which is the likely cause of any warning on its trajectory's energy.", "known_errors": ["Against 15 barriers of small molecules on Ru, Rh, Ir and NiAl, derived from measurements (three are those of functionals that match molecular beams, one of them RPBE), the mean absolute error was 0.41 eV (46% of the mean size) in rev-vdW-DF2, 0.50 (55%) in r²SCAN+rVV10, 0.35 (39%) in optB88-vdW and 0.16 (18%) in RPBE. On average rev-vdW-DF2 put the 7 from the gas 0.56 eV (77%) too low, the 5 splittings on the surface 0.29 eV (31%) too low and the 3 recombinations 0.28 eV (22%) too high. In rev-vdW-DF2, 29 differences between them of over 0.2 eV (0.87 on average) were 58% off, and 86% had the right sign. So rev-vdW-DF2 missed our pass mark (0.2 eV and 25%, with differences under 50% off and 85% right in sign). RPBE met it. Trends between faces are barely tested. No measured case had a halogen, a precursor or a large ligand, or was on Mo or a silicide.", "A random 162 steps were searched again on PET-MAD alone, about three times as hard and from another seed. In rev-vdW-DF2 its top was over 0.1 eV lower (about 14% of a typical barrier) in 24, and that much higher in 11. Only 10 of the lower ones were converged saddles that lead to the products, and those were at most 0.5 eV lower.", "As a test of the program alone, VASP made r²SCAN+rVV10 single points on the same structures for 1099 steps of smaller fragments without spin. Its barriers differed from our DFT code's by a mean 0.004 eV (0.6% of their mean size), and by at most 0.03."], "outcome": "The top is a saddle that was converged on DFT's forces, with a negative curvature along its mode. DFT relaxations from its two sides gave the structures before and after it. Those could stop at 0.05 eV/Å, so either may be a shelf and no true minimum.", "top_above_the_reactants_eV": {"rev-vdW-DF2": 0.07, "r²SCAN+rVV10": 0.06, "optB88-vdW": 0.1, "RPBE": 0.12, "range": "0.06 eV, of values near zero (0.04 eV without RPBE)"}, "reaction_energy_eV": {"rev-vdW-DF2": -0.83, "r²SCAN+rVV10": -0.97, "optB88-vdW": -0.72, "RPBE": -0.55, "range": "0.42 eV, 55% of their mean size (0.25 eV without RPBE)", "signs": "agree"}, "rates": {"about": "By transition-state theory, at kT/h over the highest in free energy of the top and the two sides, with no tunnelling, diffusion or count of equivalent paths. Where two fragments meet, a constant is per site, and is to be multiplied by both coverages. The adsorbate's atoms vibrate harmonically on a rigid slab, with imaginary modes and those under 50 cm⁻¹ raised to that, which understates the entropy of what is loosely bound.", "°C": [200, 300, 400], "forward": {"rev-vdW-DF2_zero_point_change_to_the_top_eV": -0.01, "rev-vdW-DF2_prefactor_over_the_top_at_300_°C_per_s": "2.2e+12", "log10_rate_constant_per_s": {"rev-vdW-DF2": [11.6, 11.8, 11.9], "r²SCAN+rVV10": [11.8, 11.9, 12.0], "optB88-vdW": [11.4, 11.6, 11.7], "RPBE": [11.1, 11.3, 11.5], "range": [0.7, 0.6, 0.5], "range_without_RPBE": [0.4, 0.3, 0.3]}}, "backward": {"rev-vdW-DF2_zero_point_change_to_the_top_eV": 0.0, "rev-vdW-DF2_prefactor_over_the_top_at_300_°C_per_s": "4.2e+12", "log10_rate_constant_per_s": {"rev-vdW-DF2": [2.9, 4.6, 5.8], "r²SCAN+rVV10": [1.6, 3.5, 4.9], "optB88-vdW": [3.9, 5.4, 6.5], "RPBE": [5.4, 6.7, 7.5], "range": [3.8, 3.2, 2.6], "range_without_RPBE": [2.3, 1.9, 1.6]}}}, "in_rev-vdW-DF2": {"apart": {"SiCl3*": "Cl to 1 W (×2); Si to 3 W", "Cl*": "Cl to 3 W", "SiCl2*": "Cl to 1 W (×2); Si to 3 W"}, "along_the_path": {"before": {"eV_against_the_top_on_the_structures_mesh": -0.08, "parting_Si2–Cl3_Å": 2.23, "bonded": "Cl to 1 W (×2); Si to 3 W"}, "top": {"eV_against_the_top_on_the_structures_mesh": 0.0, "parting_Si2–Cl3_Å": 2.35, "bonded": "Cl to 1 W (×2); Si to 3 W"}, "after": {"eV_against_the_top_on_the_structures_mesh": -0.58, "parting_Si2–Cl3_Å": 3.24, "bonded": "Cl to 1 W; Si to 2 W; Cl to 3 W"}}, "at_the_top": {"bonds_to_the_slab_Å": {"Cl1–W(s)": [2.63], "Si2–W(s)": [2.44, 3.01, 3.05], "Cl3–W(s)": [2.54]}, "own_bonds_Å": {"Cl1–Si2": 2.21, "Si2–Cl3": 2.35, "Si2–Cl4": 2.08}, "bader_charge_e": -0.65, "bader_charges_e": {"Cl1": -0.69, "Si2": 1.39, "Cl3": -0.64, "Cl4": -0.72}, "work_function_eV": {"clean": 5.02, "with_it": 5.03}, "d_band_centre_of_the_bonded_atoms_when_clean_eV": 0.0, "largest_move_of_a_slab_atom_Å": 0.08, "wavenumbers_cm-1": "54i 51 60 92 132 147 164 178 226 268 358 519", "structure_Å": "Cl1 0.00 0.00 2.66; Si2 2.00 0.85 2.27; Cl3 1.09 3.02 2.44; Cl4 2.90 0.80 4.14; W(s) 0.02 0.23 0.04; W(s) 1.93 2.88 0.04; W(s) 2.84 0.28 0.04"}}, "run_times": ["a search for a fragment's poses with the learned potential PET-MAD (68 atoms): 329 s on 16 vCPUs (Intel Xeon).", "a search for a step's saddles with the learned potential PET-MAD (68 atoms): 471 s on 16 vCPUs (AMD EPYC).", "rev-vdW-DF2 search for a saddle and its ends in our DFT code, with the learned potential PET-MAD choosing the steps, 2 runs (68 atoms): 832 to 4,039 s each on 16 vCPUs (AMD EPYC, Intel Xeon).", "rev-vdW-DF2 relaxation of a slab in our DFT code (64 atoms): 78 s on 16 vCPUs (Intel Xeon).", "rev-vdW-DF2 single point on a slab in our DFT code, with a search for lower electronic states, 3 runs (64 to 68 atoms): 122 to 939 s each on 16 vCPUs (AMD EPYC, Intel Xeon).", "r²SCAN+rVV10 single point on a slab in our DFT code, with a search for lower electronic states, 2 runs (64 to 68 atoms): 151 to 181 s each on 16 vCPUs (AMD EPYC).", "optB88-vdW single point on a slab in our DFT code, with a search for lower electronic states, 2 runs (64 to 68 atoms): 45 to 80 s each on 16 vCPUs (AMD EPYC).", "RPBE single point on a slab in our DFT code, with a search for lower electronic states, 2 runs (64 to 68 atoms): 29 to 89 s each on 16 vCPUs (AMD EPYC, Intel Xeon).", "searches for saddles and their ends with a learned potential, and not DFT (68 atoms): 12 s on one shared H100.", "rev-vdW-DF2 force constants of an adsorbate by finite differences in our DFT code (68 atoms): 667 s on 16 vCPUs (Intel Xeon)."]}